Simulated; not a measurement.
{"conductor": "PtSi (MnP type)", "space_group": "Pnma (62)", "shape": "a free-standing wire along [100]", "atoms_in_the_bare_cut's_repeat": "Pt8Si8", "nominal_diameter_nm_at_r²SCAN's_lattice": 0.74, "series": ["The wires of PtSi (MnP type) along [100]", "Conductors' bare wires of about 0.8 nm in diameter"], "about": "The ballistic conductance counts the channels that are open along the current, with the atoms at rest. It's the most that this perfect periodic structure could pass, with ideal contacts, and isn't a resistivity: a real line conducts far less once it's longer than a mean free path, and roughness can scatter its surface's states most.", "method": "Plane-wave PAW DFT in VASP, in r²SCAN, PBEsol, RPBE and PBEsol+SOC, at 450 eV, with the datasets Si and Pt, about 11 Å of vacuum and no dipole correction. The structure is r²SCAN's, and in PBEsol and RPBE it's scaled evenly to that method's own bulk volume, without being relaxed again. PBEsol+SOC adds spin–orbit coupling to PBEsol's converged potential, without further self-consistency. The self-consistent run, which gives the work function, has a Gaussian smearing of 0.06 eV, and k-points that span 60 Å or more. In its fixed potential we took the bands and their slopes at 36 k-points in r²SCAN, on a mesh that is 3 times as fine near the Fermi level. Our own script then continued each level linearly across its cell of that mesh, found the chemical potential at 300 K, and averaged the number of open channels over the electrons' energies. The bulk's values are calculated likewise, along the same direction. The nominal diameter and cross-section are those of a cylinder that holds the conductor's atoms at the bulk's mean volume for an atom. The excess energy is at 0 K, over as much of the bulk crystal as its atoms make. 1 fΩ m² is 10⁻¹⁵ Ω m², and one quantum is 77.5 µS.", "structure_found_by": "Of the round cuts of about this diameter through the crystal, we took the one that breaks the fewest bonds for its girth and keeps near the formula, by a count of bonds and not by DFT. It keeps r²SCAN's bulk lattice along its axis, in the shortest repeat. PBEsol relaxed all its atoms, both as cut and from a shaken start with no symmetry. The shaken one ended no lower, to within 6 meV, so r²SCAN then relaxed the other. Longer repeats and other packings weren't searched, so it needn't be the lowest form, and a real wire might reconstruct or break up. r²SCAN's relaxation has 0.1 eV of smearing, and k-points that span 80 Å or more. With those it also tried a start with parallel moments and one with mixed signs. No moment of 0.1 μB stayed that lowers the cell by 3 meV, so the final runs start with no spin. r²SCAN was also searched again with its final run's settings, from parallel and mixed moments, and the lowest settled state is taken if it's over 3 meV lower, in that method alone and with no further relaxation.", "tests": "Our sums gave free electrons' exact conductance within 1% in one, two and three dimensions, but they can miscount at a node or a small gap, usually upwards, unless the mesh there is very fine. Several metals' bulk conductances are within about 1% of those that a second code, our DFT code, gave by another method, and CoSi's and CuAl2's within 3%. A finer mesh moved most tested bulks' by at most about 1%. In six wires, of Cu, Ru, Mo, NiAl, CoSi and NbAs, a cutoff of 600 eV, 5 Å more vacuum or denser k-points in the self-consistent run moved r²SCAN's conductance by at most 1.3%, its excess energy by 0.2% and its work function by 0.09 eV (2%). Two other settings matter more. ", "lab_check": "The conductance hasn't been checked against measurements. The work functions missed our check, on 24 clean faces of ten elements, in films of 1.5 nm or more, against Derry, Kern and Worth's recommended values (as arXiv:1902.07811 quotes them). On average r²SCAN's were 0.28 eV (5.9%) off, PBEsol's 0.20 eV (4.2%) and RPBE's 0.41 eV (8.7%), mostly too low, where our mark was 5%. Their changes between faces were 38 to 43% off, against a mark of 35%, though about 89% had the right sign.", "doubts": ["Some of these results are doubtful; see the notes after them."], "results": {"r²SCAN": {"ballistic_conductance_along": {"[100]": {"in_quanta_of_2e2_over_h": 0.227, "per_area_of_the_cross_section_per_fOhm_m2": 0.041, "the_bulk's_per_fOhm_m2": 0.456, "over_the_bulk's": 0.0898, "quanta_with_the_chemical_potential_shifted_by_eV": {"-0.2": 2.47, "-0.1": 1.57, "+0.1": 2.06, "+0.2": 2.65}, "conductivity_over_the_bulk's_if_all_states_had_one_lifetime": 0.0176}}, "gap_eV": 0.16, "density_of_states_at_the_chemical_potential_per_eV_and_atom_of_the_conductor": 0.116, "the_bulk's_density_of_states": 0.222, "work_function_eV": 4.82, "excess_energy_eV_per_atom": 0.792, "excess_energy_per_nominal_surface_J_m2": 1.55}, "PBEsol": {"lengths_scaled_by": 0.9954, "ballistic_conductance_along": {"[100]": {"in_quanta_of_2e2_over_h": 0.275, "per_area_of_the_cross_section_per_fOhm_m2": 0.05, "the_bulk's_per_fOhm_m2": 0.45, "over_the_bulk's": 0.111, "quanta_with_the_chemical_potential_shifted_by_eV": {"-0.2": 2.37, "-0.1": 1.7, "+0.1": 2.18, "+0.2": 2.24}, "conductivity_over_the_bulk's_if_all_states_had_one_lifetime": 0.0216}}, "gap_eV": 0.15, "density_of_states_at_the_chemical_potential_per_eV_and_atom_of_the_conductor": 0.153, "the_bulk's_density_of_states": 0.233, "work_function_eV": 4.82, "excess_energy_eV_per_atom": 0.845, "excess_energy_per_nominal_surface_J_m2": 1.67}, "RPBE": {"lengths_scaled_by": 1.0107, "ballistic_conductance_along": {"[100]": {"in_quanta_of_2e2_over_h": 0.625, "per_area_of_the_cross_section_per_fOhm_m2": 0.11, "the_bulk's_per_fOhm_m2": 0.434, "over_the_bulk's": 0.254, "quanta_with_the_chemical_potential_shifted_by_eV": {"-0.2": 2.26, "-0.1": 1.9, "+0.1": 2.47, "+0.2": 2.17}, "conductivity_over_the_bulk's_if_all_states_had_one_lifetime": 0.0544}}, "gap_eV": 0.1, "density_of_states_at_the_chemical_potential_per_eV_and_atom_of_the_conductor": 0.33, "the_bulk's_density_of_states": 0.243, "work_function_eV": 4.66, "excess_energy_eV_per_atom": 0.616, "excess_energy_per_nominal_surface_J_m2": 1.18}, "PBEsol+SOC": {"lengths_scaled_by": 0.9954, "ballistic_conductance_along": {"[100]": {"in_quanta_of_2e2_over_h": 0.818, "per_area_of_the_cross_section_per_fOhm_m2": 0.149, "the_bulk's_per_fOhm_m2": 0.451, "over_the_bulk's": 0.33, "quanta_with_the_chemical_potential_shifted_by_eV": {"-0.2": 2.24, "-0.1": 1.62, "+0.1": 1.37, "+0.2": 2.32}, "conductivity_over_the_bulk's_if_all_states_had_one_lifetime": 0.0734}}, "gap_eV": 0.04, "density_of_states_at_the_chemical_potential_per_eV_and_atom_of_the_conductor": 0.478, "the_bulk's_density_of_states": 0.242}}, "agreement_on_the_conductance_per_area": {"[100]": {"range_across_methods_as_percent_of_their_mean": 123, "it_is": "below the bulk's in every method"}}, "inside_the_wire": {"about": "In r²SCAN.", "a_bond_joins_atoms_of_the_ideal_cut_within_A": 2.9, "percent_of_the_bulk's_bonds_lost": 28, "mean_change_in_a_bond's_length_percent": -0.7, "widest_distance_across_between_nuclei_A": 5.8, "percent_of_atoms_that_lost_a_bond": 75}, "structure_in_r²SCAN": {"repeat_A": [[5.6158, 0.0, 0.0]], "currents'_directions": {"[100]": [1.0, 0.0, 0.0]}, "atoms_A": [["Pt", -0.177, 5.854, 7.469], ["Pt", 2.631, 5.854, 7.86], ["Si", 4.174, 3.992, 8.588], ["Si", 1.366, 3.992, 6.741], ["Si", 1.052, 5.882, 9.75], ["Si", 3.86, 5.881, 5.579], ["Pt", 0.01, 2.348, 7.728], ["Pt", 2.818, 2.348, 7.601], ["Pt", 2.872, 4.518, 10.47], ["Pt", 0.064, 4.519, 4.859], ["Si", 4.337, 6.445, 9.787], ["Si", 1.529, 6.446, 5.541], ["Si", 1.753, 2.453, 9.733], ["Si", 4.561, 2.453, 5.595], ["Pt", 0.019, 3.908, 10.413], ["Pt", 2.827, 3.908, 4.915]]}, "notes_on_the_results": {"doubts": ["An atom moved by 1.6 Å from the ideal cut, so this has partly rebuilt itself, and may no longer have the named faces or the crystal's packing.", "In r²SCAN, PBEsol, RPBE and PBEsol+SOC it has a gap, so only thermal carriers conduct, and their number is very unsure, as these functionals usually underestimate gaps. The work function is then counted from within that gap."]}, "run_times": ["r²SCAN relaxation of a bulk crystal, in VASP, 2 runs (8 atoms): 146 to 396 s each on 16 vCPUs (AMD EPYC).", "r²SCAN bands of a bulk crystal, in VASP (8 atoms): 696 s on 32 vCPUs (AMD EPYC).", "PBEsol relaxation of a bulk crystal, in VASP, 2 runs (8 atoms): 35 to 185 s each on 16 vCPUs (Intel Xeon).", "PBEsol bands of a bulk crystal, in VASP (8 atoms): 383 s on 32 vCPUs (Intel Xeon).", "RPBE relaxation of a bulk crystal, in VASP, 2 runs (8 atoms): 37 to 181 s each on 16 vCPUs (AMD EPYC, Intel Xeon).", "RPBE bands of a bulk crystal, in VASP (8 atoms): 431 s on 32 vCPUs (AMD EPYC).", "PBEsol bands with spin–orbit coupling of a bulk crystal, in VASP (8 atoms): 1,578 s on 32 vCPUs (AMD EPYC).", "PBEsol relaxation of a wire, in VASP, which ended unfinished, 4 runs (16 atoms): 417 to 1,557 s each on 32 vCPUs (AMD EPYC, Intel Xeon).", "PBEsol relaxation of a wire, in VASP, 2 runs (16 atoms): 39 to 45 s each on 32 vCPUs (AMD EPYC).", "r²SCAN relaxation of a wire, in VASP (16 atoms): 591 s on 32 vCPUs (AMD EPYC).", "r²SCAN single point of a wire, in VASP, 4 runs (16 atoms): 239 to 354 s each on 32 vCPUs (AMD EPYC).", "r²SCAN bands of a wire, in VASP (16 atoms): 643 s on 32 vCPUs (AMD EPYC).", "r²SCAN single point of a bulk crystal, in VASP (8 atoms): 249 s on 16 vCPUs (AMD EPYC).", "PBEsol bands of a wire, in VASP (16 atoms): 304 s on 32 vCPUs (AMD EPYC).", "PBEsol single point of a bulk crystal, in VASP (8 atoms): 120 s on 16 vCPUs (AMD EPYC).", "RPBE bands of a wire, in VASP (16 atoms): 304 s on 32 vCPUs (AMD EPYC).", "RPBE single point of a bulk crystal, in VASP (8 atoms): 111 s on 16 vCPUs (AMD EPYC).", "PBEsol bands with spin–orbit coupling of a wire, in VASP (16 atoms): 1,063 s on 32 vCPUs (AMD EPYC)."]}